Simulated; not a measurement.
{"formula": "YInSn2", "space_group": "I4/mmm", "property": "orbital make-up of the electronic states", "method": {"name": "r²SCAN, with Löwdin's projections of the states", "program": "our DFT code", "known_error": "In our tests on 61 crystals, our DFT code and VASP agreed within 0.05 eV on a centre and 1 point on a share nine times in ten, but another choice of orbitals often changes a share by 10 to 60% of itself, and typically moves a centre by 0.1 eV, or by 0.3 for an early metal's d and 0.7 for a metal's p."}, "notes": ["Our DFT code projects the states on free atoms' orbitals, made orthogonal by Löwdin's method, and our own script averages over energy, so counts and shares are approximate.", "A shell's centre is the mean energy of the middle 80% of its filled states, over all its element's atoms, and its marks are the means around their 10% and 90% points. Its count includes its share of the bonds, so a formally empty shell has one too.", "Energies are from the Fermi level, and states are counted down to −17 eV. A shell may have gaps between its marks, so its centre is a mean and needn't be a level. Weight in a distant band can pull a mark far out, and the centre too.", "Densities of states are of both spins, and are converged to about 5%, except beside narrow peaks and in dips. Those at the Fermi level are averaged over about 0.1 eV, so beside a steep edge they take in its tail.", "The rest of the states lies in shells that aren't named, such as most elements' outer s, or in no orbital, as between the atoms. Most metals' empty p shells aren't projected on, so their neighbours' counts and shares take in part of that weight.", "The d shell of Y is wide enough to take in part of the neighbours' states, so its weight in the filled states and at the Fermi level can be too high.", "These states are calculated without spin–orbit coupling, which would split In 5p and Sn 5p.", "The remaining notes are on the crystal's structure and ground state.", "r²SCAN puts grey tin, the reference for Sn, about 0.1 eV per atom too far below white tin, the metal (against the real difference in Mehl et al., arXiv:2010.07168). So a metal's formation energy can be about 0.1 eV too high for each Sn atom, as our fit to measured intermetallics also finds, with a wide scatter. That changes its energy above the hull only where elemental Sn is a competing phase."], "caution": "The crystal's structure or ground state is in some doubt; see the notes after the results.", "values": {"filled_shells": {"Y 4d": {"electrons_per_atom": 2.3, "centre_eV": -2.47, "lower_mark_eV": -6.9, "upper_mark_eV": -0.5}, "In 5s": {"electrons_per_atom": 1.3, "centre_eV": -5.2, "lower_mark_eV": -8.7, "upper_mark_eV": -1.5}, "In 5p": {"electrons_per_atom": 1.8, "centre_eV": -3.78, "lower_mark_eV": -8.9, "upper_mark_eV": -1.0}, "Sn 5s": {"electrons_per_atom": 1.4, "centre_eV": -7.27, "lower_mark_eV": -9.9, "upper_mark_eV": -2.8}, "Sn 5p": {"electrons_per_atom": 2.6, "centre_eV": -3.14, "lower_mark_eV": -7.5, "upper_mark_eV": -0.9}}, "states_at_the_fermi_level_per_eV_per_atom": 0.37, "mean_states_per_eV_per_atom_in_ranges_from_the_fermi_level": {"−1.5 to 0 eV": 0.43, "−0.3 to 0 eV": 0.34, "0 to 0.3 eV": 0.43, "0 to 1.5 eV": 0.58}, "shares_at_the_fermi_level_percent": {"Sn 5p": 34, "Y 4d": 32, "In 5p": 14, "Sn 5s": 10, "In 5s": 4, "the rest": 5}, "states_at_the_fermi_level_per_eV_per_atom_of_its_element": {"Y 4d": 0.47, "In 5s": 0.054, "In 5p": 0.21, "Sn 5s": 0.076, "Sn 5p": 0.25}}, "structure": {"cell": {"a": 4.547, "c": 9.834}, "sites": [["Y", "2a", 0, 0, 0], ["In", "2b", 0, 0, 0.5], ["Sn", "4d", 0, 0.5, 0.25]], "relaxed_in": "r²SCAN", "starting_structure": "a calculated one from the Alexandria database"}, "ground_state": {"method": "r²SCAN", "program": "our DFT code", "energy_above_hull_meV_per_atom": 51, "magnetic_order": "none"}, "notes_on_the_results": {"notes": ["Within 1.5 eV of the Fermi level the density of states, per eV and atom and averaged over about 0.1 eV, is highest (0.78) at +1.05 eV. Within 1.5 eV of the Fermi level it is lowest (0.32) at −0.50 eV.", "The remaining notes are on the crystal's structure and ground state.", "Another structure of this formula, one from Alexandria in space group P4/mmm, lies 14 meV per atom below the crystal."]}, "run_times": {"this_property": ["Our DFT code, r²SCAN single point with density of states (4 atoms, 9×9×9 k-mesh, 16×16×16 k-mesh for the density of states): 25 s on 4 vCPUs (AMD EPYC)."]}}